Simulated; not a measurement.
{"formula": "Sc7Pd2Te2", "space_group": "Imm2", "property": "orbital make-up of the electronic states", "method": {"name": "r²SCAN, with Löwdin's projections of the states", "program": "our DFT code", "known_error": "In our tests on 61 crystals, our DFT code and VASP agreed within 0.05 eV on a centre and 1 point on a share nine times in ten, but another choice of orbitals often changes a share by 10 to 60% of itself, and typically moves a centre by 0.1 eV, or by 0.3 for an early metal's d and 0.7 for a metal's p."}, "notes": ["Our DFT code projects the states on free atoms' orbitals, made orthogonal by Löwdin's method, and our own script averages over energy, so counts and shares are approximate.", "A shell's centre is the mean energy of the middle 80% of its filled states, over all its element's atoms, and its marks are the means around their 10% and 90% points. Its count includes its share of the bonds, so a formally empty shell has one too.", "Energies are from the Fermi level, and states are counted down to −12 eV, or −17 for Sc 3d, Te 5s and Te 5p. A shell may have gaps between its marks, so its centre is a mean and needn't be a level. Weight in a distant band can pull a mark far out, and the centre too.", "Densities of states are of both spins, and are converged to about 5%, except beside narrow peaks and in dips. Those at the Fermi level are averaged over about 0.1 eV, so beside a steep edge they take in its tail.", "The rest of the states lies in shells that aren't named, such as most elements' outer s, or in no orbital, as between the atoms. Most metals' empty p shells aren't projected on, so their neighbours' counts and shares take in part of that weight.", "The d shell of Sc is wide enough to take in part of the neighbours' states, so its weight in the filled states and at the Fermi level can be too high.", "These states are calculated without spin–orbit coupling, which would split Te 5p."], "caution": "The crystal's structure or ground state is in some doubt; see the notes after the results.", "structure": {"cell": {"a": 3.77, "b": 14.527, "c": 9.049}, "sites": [["Sc", "2a", 0, 0, 0], ["Sc", "4d", 0, 0.1293, 0.4123], ["Sc", "4d", 0, 0.3161, 0.6253], ["Sc", "4d", 0, 0.3566, 0.2659], ["Pd", "4d", 0, 0.2366, 0.9347], ["Te", "2a", 0, 0, 0.6622], ["Te", "2b", 0, 0.5, 0.7608]], "relaxed_in": "r²SCAN", "starting_structure": "a calculated one, made by putting other elements into a structure from the Materials Project or the Crystallography Open Database and relaxing it with the learned potential PET-OMat"}, "values": {"filled_shells": {"Sc 3d": {"electrons_per_atom": 1.8, "centre_eV": -1.64, "lower_mark_eV": -4.6, "upper_mark_eV": -0.2}, "Pd 4d": {"electrons_per_atom": 9.2, "centre_eV": -3.81, "lower_mark_eV": -4.3, "upper_mark_eV": -3.4}, "Te 5s": {"electrons_per_atom": 1.7, "centre_eV": -12.61, "lower_mark_eV": -13.1, "upper_mark_eV": -10.6}, "Te 5p": {"electrons_per_atom": 4.6, "centre_eV": -4.36, "lower_mark_eV": -5.7, "upper_mark_eV": -2.4}}, "states_at_the_fermi_level_per_eV_per_atom": 0.83, "mean_states_per_eV_per_atom_in_ranges_from_the_fermi_level": {"−1.5 to 0 eV": 0.71, "−0.3 to 0 eV": 0.83, "0 to 0.3 eV": 0.82, "0 to 1.5 eV": 1.02}, "shares_at_the_fermi_level_percent": {"Sc 3d": 82, "Pd 4d": 2, "Te 5p": 1, "the rest": 14}, "states_at_the_fermi_level_per_eV_per_atom_of_its_element": {"Sc 3d": 1.07, "Pd 4d": 0.11, "Te 5s": 0.007, "Te 5p": 0.037}}, "ground_state": {"method": "r²SCAN", "program": "our DFT code", "energy_above_hull_meV_per_atom": 10, "magnetic_order": "ferromagnetic", "kind_of_order_is_decided_in_this_method": false}, "notes_on_the_results": {"notes": ["Within 1.5 eV of the Fermi level the density of states, per eV and atom and averaged over about 0.1 eV, is highest (1.28) at +0.85 eV. Within 1.5 eV of the Fermi level it is lowest (0.36) at the lower end of that range.", "The remaining notes are on the crystal's structure and ground state.", "The magnetic order is undecided, since the lowest states are too close to rank with confidence. DFT often gives a metal weak moments that the real one lacks, so this one's may not be real."]}, "run_times": {"this_property": ["Our DFT code, r²SCAN single point with density of states, 3 runs (11 atoms, 19×19×19 k-mesh for the density of states, spin-polarised): from 13 min (10×10×10 k-mesh) to 18 min (15×15×15 k-mesh) on 16 vCPUs (AMD EPYC), summing to 45 min."]}}